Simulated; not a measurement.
{"formula": "ZnPdPt2O6", "space_group": "Cmmm", "property": "lattice thermal conductivity", "of": {"temperature_K": 600}, "method": {"name": "the phonons' Boltzmann equation with three-phonon, four-phonon and isotope scattering, and wave-like tunnelling between branches, on forces from r²SCAN", "program": "The DFT code, phono3py 4.13 and FourPhonon 1.3, with our own scripts for the force constants", "known_error": "In our test of r²SCAN near 300 K on 44 crystals that are bonded in three dimensions, it lay typically 13% above single crystals' measured values and 50% above polycrystals', and one in ten was off by a factor of 2."}, "notes": ["The crystal is taken as perfectly ordered, and any mixing of its elements on one kind of site, as in a solid solution, would usually lower the conductivity, and greatly if their masses differ widely.", "The conductivity is a mean over directions, for the perfect lattice as it is at 0 K, whether or not that survives to this temperature.", "The force constants were fitted to the forces in 128 randomly displaced supercells, with Born charges found by perturbation theory with r²SCAN.", "The strongest bonds set the cubic forces' share, which says little of a loosely held atom.", "The carriers' medians are weighted by the heat that each mode carries, and that of the free path needn't be the product of the other two. These medians follow whichever modes still carry the heat, so more scattering can raise them.", "Branches are counted from the lowest at each wavevector.", "The phonons' mesh has 910 wavevectors, and a listed mode's share of the heat is that of all its equivalent wavevectors together. The modes nearest Γ also stand for the longer waves that the mesh misses, so their shares, and those of the lowest frequencies, depend on the mesh. The four-phonon rates are sampled at random, so the lifetime and share of a mode that is scattered mostly that way can be far off.", "Tunnelling between branches is in the conductivity, and is left out of the shares of the heat and of the medians.", "An element's sites are numbered in the order in which the structure lists them.", "Wavevectors q are in the reciprocal axes of the conventional cell. After ≡ comes the shortest equivalent one.", "The values leave out spin–orbit coupling.", "The remaining notes are on the crystal's structure and ground state.", "The gap of an oxide of Zn, Cd, In or tetravalent Sn in r²SCAN is often half the real one."], "values": {"conductivity_W_per_m_K": 8.9, "conductivity_by_axis_W_per_m_K": {"a": 8.0, "b": 6.2, "c": 12}, "isotopically_pure_conductivity_W_per_m_K": 9.0, "conductivity_in_100_nm_grains_W_per_m_K": 5.8, "conductivity_by_axis_within_one_100_nm_grain_W_per_m_K": {"a": 4.8, "b": 4.3, "c": 8.5}, "frequency_below_which_heat_is_carried_in_100_nm_grains_cm-1": {"50%": 116, "90%": 409}, "percent_of_heat_by_the_lowest_three_branches_in_100_nm_grains": 49, "lattice_thermal_diffusivity_mm2_per_s": 2.6, "isochoric_heat_capacity_MJ_per_m3_K": 3.4, "heat_carriers": {"median_free_path_nm": 34, "median_speed_km_per_s": 3.0, "median_lifetime_ps": 8.8, "percent_of_heat_capacity_that_carries_half_the_heat": 0.82}, "frequency_below_which_heat_is_carried_cm-1": {"50%": 67, "90%": 258}, "percent_of_heat_by_frequency_cm-1": {"0 to 50": 35, "50 to 100": 26, "100 to 150": 15, "150 to 200": 8, "200 to 250": 5, "250 to 300": 2, "300 to 350": 1, "350 to 400": 2, "400 to 450": 1, "450 to 500": 1, "over 500": 4}, "percent_of_heat_by_branch": {"1": 16, "2": 29, "3": 19, "4": 7, "5": 4, "6": 3, "7 to 30": 23}, "modes_that_carry_the_most_heat": [{"branch": 2, "at": "q = (0, 0, 1/13)", "equivalent_wavevectors": 2, "frequency_cm-1": 22, "speed_km_per_s": 2.7, "lifetime_ps": 310, "percent_of_heat": 4.8}, {"branch": 3, "at": "q = (0, 0, 1/13)", "equivalent_wavevectors": 2, "frequency_cm-1": 49, "speed_km_per_s": 5.9, "lifetime_ps": 64, "percent_of_heat": 4.7}, {"branch": 1, "at": "q = (1/7, 0, 0)", "equivalent_wavevectors": 2, "frequency_cm-1": 18, "speed_km_per_s": 2.7, "lifetime_ps": 330, "percent_of_heat": 3.9}, {"branch": 2, "at": "q = (1/7, 1/5, 0)", "equivalent_wavevectors": 4, "frequency_cm-1": 31, "speed_km_per_s": 3.2, "lifetime_ps": 89, "percent_of_heat": 2.6}, {"branch": 3, "at": "q = (0, 1/5, 0)", "equivalent_wavevectors": 2, "frequency_cm-1": 41, "speed_km_per_s": 6.0, "lifetime_ps": 44, "percent_of_heat": 2.5}, {"branch": 2, "at": "q = (0, 1/5, 1/13)", "equivalent_wavevectors": 4, "frequency_cm-1": 33, "speed_km_per_s": 3.6, "lifetime_ps": 54, "percent_of_heat": 2.3}, {"branch": 3, "at": "q = (1/7, 0, 0)", "equivalent_wavevectors": 2, "frequency_cm-1": 40, "speed_km_per_s": 5.9, "lifetime_ps": 31, "percent_of_heat": 1.8}, {"branch": 3, "at": "q = (1/7, 1/5, 0)", "equivalent_wavevectors": 4, "frequency_cm-1": 57, "speed_km_per_s": 5.8, "lifetime_ps": 17, "percent_of_heat": 1.6}], "heat_capacity_weighted_anharmonic_linewidth_percent_of_frequency": 2.7, "cubic_forces_at_classical_thermal_displacements_percent_of_harmonic": 17, "four_phonon_percent_of_heat_carrying_phonons_scattering": 18, "tunnelling_percent_of_conductivity": 4}, "structure": {"cell": {"a": 7.097, "b": 9.95, "c": 3.156}, "sites": [["Zn", "2a", 0, 0, 0], ["Pd", "2b", 0.5, 0, 0], ["Pt", "4f", 0.25, 0.25, 0.5], ["O", "4j", 0, 0.1494, 0.5], ["O", "8p", 0.2108, 0.3719, 0]], "relaxed_in": "r²SCAN", "starting_structure": "a calculated one, made by putting other elements into a structure from the Materials Project or the Crystallography Open Database and relaxing it with the learned potential PET-OMat"}, "ground_state": {"method": "r²SCAN", "program": "dft", "energy_above_hull_meV_per_atom": 0, "magnetic_order": "none"}, "notes_on_the_results": {"notes": ["The conductivity would be 32% higher without four-phonon scattering, and 1% lower in the relaxation-time approximation.", "Our own correction for the longest sound waves, which phono3py's mesh samples poorly, gives 13% of the conductivity.", "The grains' walls are taken to scatter every phonon. The conductivity in grains includes 0.34 W/(m K) of tunnelling, which was calculated again with the walls' scattering added to the modes' widths. The values by axis within one grain include tunnelling.", "Tunnelling isn't calculated again for the mean values without four-phonon scattering and with one isotope of each element, but is held at 0.34 W/(m K).", "By the fitted force constants, the lowest optical mode at Γ is 95 cm⁻¹, moving the atoms mostly along a, with 84% of its kinetic energy on Zn and 14% on Pt; and the lowest mode of the waves that double the cell, at the zone-boundary point q = (1, 0, 0) ≡ (0, 1, 0), is 30 cm⁻¹, moving the atoms mostly along c, with 82% of its kinetic energy on Pt and 18% on O (13% on O2). Under 40 cm⁻¹ the fit can be off by tens of cm⁻¹, and can hide a weak instability. A mode can be low because its atoms are heavy, so these shares needn't show which atom is held most loosely.", "A separate calculation of its harmonic spectrum, by frozen waves, found no imaginary mode at its own wavevectors."]}, "run_times": {"this_property": ["Drawing of randomly displaced supercells: 2 s on 4 vCPUs (AMD EPYC).", "r²SCAN single point, 98 runs: from 7 s (50 atoms, 12 k-points) to 31 s (50 atoms, 36 k-points) on 16 vCPUs (AMD EPYC), summing to 23 min.", "r²SCAN single point, 34 runs: from 13 s (30 atoms, 18 k-points) to 27 s (40 atoms, 12 k-points) on 4 vCPUs (AMD EPYC), summing to 11 min.", "r²SCAN DFPT permittivity and Born charges with their ground state (10 atoms, 240 k-points, further k-points of its own for the field's response): 27 s on 16 vCPUs (AMD EPYC).", "phono3py and FourPhonon, phonon Boltzmann transport with three-phonon scattering and randomly sampled four-phonon processes, after a fit of force constants to given forces (10 atoms, 910 three-phonon q-points): 3.2 min on 16 vCPUs (Intel Xeon).", "Together these used 7.9 vCPU-hours."]}}